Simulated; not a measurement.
{"formula": "LaPdZn", "space_group": "P-62m", "property": "relaxed structure and formation energy", "method": {"name": "r²SCAN", "program": "dft", "known_error": "On alloys and other crystals with few anions or none in our tests, it missed measured formation enthalpies by 0.05 eV per atom and volumes by 1.5% on average. Its competing phases and elements may have used any of our builds. Put on one zero, their energies agreed within 0.13 meV per atom in nine of ten, but about one magnetic run in fifty ended in another state."}, "notes": ["A learned potential took the relaxation's first steps, and DFT finished it. No distortion of lower symmetry was looked for, except any that an order of spins or orbitals brings, so the crystal may be unstable against one.", "The hull is built from a list of measured and predicted phases of these elements, in the same method. Most of those were relaxed by a learned potential and then loosely by DFT, which in a few left the potential's cell as it was.", "In our tests the cohesive energies of 22 transition metals missed by 0.4 eV per atom on average, and a compound carries its elements' errors in proportion.", "The states at the Fermi level are averaged over about 0.1 eV.", "A label such as Pd1 counts that element's sites, in the structure's order.", "The formation energy is relative to double hcp La, fcc Pd (ferromagnetic in r²SCAN, unlike the real metal; the moments lower that metal by about 10 meV per Pd atom) and hcp Zn."], "structure": {"cell": {"a": 7.48, "c": 4.049}, "sites": [["La", "3f", 0.4128, 0, 0], ["Pd", "1a", 0, 0, 0], ["Pd", "2d", "1/3", "2/3", 0.5], ["Zn", "3g", 0.7676, 0, 0.5]], "relaxed_in": "r²SCAN", "before_relaxation": {"source": "a calculated one from the Alexandria database", "space_group": "P-62m", "cell": {"a": 7.522, "c": 4.069}, "sites": [["La", "3f", 0.4116, 0, 0], ["Pd", "1a", 0, 0, 0], ["Pd", "2d", "1/3", "2/3", 0.5], ["Zn", "3g", 0.7624, 0, 0.5]]}}, "values": {"formation_energy_eV_per_atom": -0.711, "energy_above_hull_meV_per_atom": 12, "cohesive_energy_eV_per_atom": 3.88, "band_gap_eV": 0.0, "states_at_fermi_level_per_eV_per_atom": 0.67, "unenhanced_sommerfeld_coefficient_mJ_per_K2_per_mol_of_atoms": 1.57, "density_g_per_cm3": 7.89, "volume_Å3_per_atom": 21.8, "magnetic_order": "none", "dimensions_of_bonding": 3, "is_polar": false, "nearest_neighbours_Å": {"Pd–Zn": 2.67, "La–Pd": 3.03}, "neighbours": {"La": "5 Pd (4 at 3.03 and 1 at 3.09 Å), 6 Zn (2 at 3.34 and 4 at 3.36 Å) and 4 La at 3.91 Å", "Pd1": "6 Zn at 2.67 Å and 3 La at 3.09 Å", "Pd2": "3 Zn at 2.94 Å and 6 La at 3.03 Å", "Zn": "4 Pd (2 at 2.67 and 2 at 2.94 Å), 2 Zn at 3.01 Å and 6 La (2 at 3.34 and 4 at 3.36 Å)"}, "lowest_mixture_of_other_formulas": [{"formula": "La3Pd4Zn4", "space_group": "Immm", "share_of_atoms": 0.611, "formation_energy_eV_per_atom": -0.721, "structure_is_from": "the Materials Project"}, {"formula": "LaPd", "space_group": "Cmcm", "share_of_atoms": 0.222, "formation_energy_eV_per_atom": -0.844, "structure_is_from": "the Materials Project"}, {"formula": "LaZn2", "space_group": "Imma", "share_of_atoms": 0.167, "formation_energy_eV_per_atom": -0.4, "structure_is_from": "the Materials Project"}], "energy_above_that_mixture_meV_per_atom": -16}, "notes_on_the_results": {"notes": ["The crystal lies 12 meV per atom above another structure of this formula, one from the Materials Project in space group Pnma. That structure has a formation energy of −0.723 eV per atom and 21.6 Å³ per atom, and is listed with 12 atoms in its primitive cell. On its own mesh of k-points, that structure's gap is zero in r²SCAN. The Materials Project or the COD lists a sample in that space group.", "The relaxed crystal is itself among the listed phases, one built by analogy with a form of PrPdZn.", "No lower state came from starting with parallel or opposed spins."]}, "run_times": {"relaxation_and_ground_state": ["The learned potential PET-MAD, first guess at the structure, which DFT may not use (9 atoms): 10 s on 4 vCPUs (AMD EPYC).", "r²SCAN single point, 10 runs (9 atoms): from 13 s (250 k-points, light settings) to 30 s (225 k-points, spin-polarised, light settings) on 4 vCPUs (AMD EPYC), summing to 3.3 min.", "r²SCAN single point, 4 runs (18 atoms, spin-polarised, light settings): from 10 s (5×5×5 k-mesh) to 28 s (162 k-points) on 16 vCPUs (AMD EPYC), summing to 89 s.", "r²SCAN relaxation (9 atoms, 225 k-points, 5 steps): 31 s on 4 vCPUs (AMD EPYC).", "r²SCAN relaxation (9 atoms, 588 k-points, 4 steps): 11 s on 16 vCPUs (AMD EPYC).", "r²SCAN single point with band energies (9 atoms, 270 k-points, bands at 120 k-points): 16 s on 16 vCPUs (AMD EPYC).", "Together these used 47 vCPU-minutes."]}}